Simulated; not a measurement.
{"formula": "Ba2NdNbO6", "space_group": "Fm-3m", "property": "orbital make-up of the electronic states", "method": {"name": "r²SCAN, with Löwdin's projections of the states", "program": "our DFT code", "known_error": "In our tests on 61 crystals, our DFT code and VASP agreed within 0.05 eV on a centre and 1 point on a share nine times in ten, but another choice of orbitals often changes a share by 10 to 60% of itself, and typically moves a centre by 0.1 eV, or by 0.3 for an early metal's d and 0.7 for a metal's p."}, "notes": ["Our DFT code projects the states on free atoms' orbitals, made orthogonal by Löwdin's method, and our own script averages over energy, so counts and shares are approximate.", "A shell's centre is the mean energy of the middle 80% of its filled states, over all its element's atoms, and its marks are the means around their 10% and 90% points. Its count includes its share of the bonds, so a formally empty shell has one too.", "What a shell has below the lowest energy that is counted, as in the 2s bands of N, O and F, is left out, so its count can be short.", "Energies are from the valence-band top, and states are counted down to −12 eV, or −17 for Ba 5p. A shell may have gaps between its marks, so its centre is a mean and needn't be a level. Weight in a distant band can pull a mark far out, and the centre too.", "The shares of the highest filled and the lowest empty state are means over any states that are degenerate with them. Those within 0.3 eV can differ, since a flatter band nearby can outweigh that state.", "The rest of the states lies in shells that aren't named, such as most elements' outer s, or in no orbital, as between the atoms. Most metals' empty p shells aren't projected on, so their neighbours' counts and shares take in part of that weight.", "The empty d shell of Ba is projected on for the shares, and not for the counts.", "The d shells of Ba and Nd are wide enough to take in part of the neighbours' states, so their weight in the filled states can be too high.", "These states are calculated without spin–orbit coupling, which would split Ba 5p.", "The remaining notes are on the crystal's structure and ground state.", "A real form can lie above another if it is made at high pressure or temperature. DFT can also misrank two forms, as r²SCAN puts rutile above anatase, and hcp Co above bcc.", "Nd is calculated as trivalent, with its 4f electrons held in the core, so their moment and levels are left out. Its PAW file is pslibrary's, regenerated with an added f projector that was set by agreement with VASP.", "The gap in r²SCAN is usually too narrow, but the 4f levels that are left out, above all Pr's and Tb's, can really lie inside a wide gap, and make the real one narrower still."], "caution": "The crystal's structure or ground state is in some doubt; see the notes after the results.", "structure": {"cell": {"a": 8.631}, "sites": [["Ba", "8c", 0.25, 0.25, 0.25], ["Nd", "4a", 0, 0, 0], ["Nb", "4b", 0.5, 0.5, 0.5], ["O", "24e", 0.2691, 0, 0]], "relaxed_in": "r²SCAN", "starting_structure": "a calculated one from the Materials Project"}, "values": {"filled_shells": {"Ba 5p": {"electrons_per_atom": 5.9, "centre_eV": -11.15, "lower_mark_eV": -11.3, "upper_mark_eV": -11.0}, "Nd 5d": {"electrons_per_atom": 1.4, "centre_eV": -2.29, "lower_mark_eV": -5.3, "upper_mark_eV": -0.9}, "Nb 4d": {"electrons_per_atom": 2.5, "centre_eV": -3.15, "lower_mark_eV": -3.7, "upper_mark_eV": -2.6}, "O 2p": {"electrons_per_atom": 5.0, "centre_eV": -1.56, "lower_mark_eV": -3.3, "upper_mark_eV": -0.3}}, "shares_within_0.3_eV_of_the_valence_band_top_percent": {"O 2p": 96, "Ba 5d": 2, "the rest": 2}, "shares_within_0.3_eV_of_the_conduction_band_bottom_percent": {"Nb 4d": 56, "Nd 5d": 25, "Ba 5d": 9, "O 2p": 7, "the rest": 3}, "shares_of_the_highest_filled_state_percent": {"O 2p": 99, "the rest": 1}, "shares_of_the_lowest_empty_state_percent": {"Nb 4d": 62, "Nd 5d": 25, "Ba 5d": 8, "O 2p": 2, "the rest": 3}}, "ground_state": {"method": "r²SCAN", "program": "our DFT code", "energy_above_hull_meV_per_atom": 17, "magnetic_order_without_4f_moments": "none"}, "notes_on_the_results": {"notes": ["The highest energy at which Ba 5p holds most of the states is −10.97 eV, and the next band begins 7.00 eV above that.", "The remaining notes are on the crystal's structure and ground state.", "The crystal lies 17 meV per atom above another structure of this formula, a measured one (COD 1528499) in space group C2/m."]}, "run_times": {"this_property": ["Our DFT code, r²SCAN single point with density of states, 2 runs (10 atoms, 5×5×5 k-mesh, 11×11×11 k-mesh for the density of states): 7 s each on 16 vCPUs (AMD EPYC).", "Of these, the runs added for the analysis of the shells (methods run: r²SCAN) used 1.9 vCPU-minutes.", "Of these, the runs added for the analysis of the band edges (methods run: r²SCAN) used 1.9 vCPU-minutes.", "A calculation may also rest on runs that weren't added for it."]}}